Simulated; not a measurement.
{"formula": "Tm6UO12", "space_group": "R-3", "property": "point defect", "of": {"defect": "C on O's site", "site": ["O", "18f", 0.0331, 0.1976, 0.8851]}, "method": {"name": "r²SCAN supercell at one k-point, searched from several starting structures in PBEsol, relaxed in VASP, given its energies by single points in our DFT code, corrected for its size, and set against HSE06's band edges", "program": "VASP 6.6.1 for the supercells' structures, with our DFT code for their energies, our DFT code for the band edges and the permittivity, and pydefect 0.10.1 for the correction", "known_error": "Twenty-four acceptors' levels were 0.26 eV from measured ones on average, and mostly too deep; formation energies were 0.5 eV off for Schottky and Frenkel pairs, nearly all in halides, and a like calculation of neutral oxygen vacancies was 0.8 eV off. All those tests but the oxygen vacancies' had VASP's energies for the supercells, and not our DFT code's. The cells weren't relaxed again in our DFT code, which would usually change the energies only slightly. A capture's relaxation and emission peak are more sensitive to that."}, "notes": ["The remaining notes are on the crystal's structure and ground state.", "Tm is calculated as trivalent, with its 4f electrons held in the core, so their moment and levels are left out. Its PAW file is pslibrary's, regenerated with an added f projector that was set by agreement with VASP.", "Tm's empty 4f level may really lie below the conduction band, and narrow the gap.", "Where empty 5f levels set the gap, that in r²SCAN can be far narrower than a hybrid functional's, and we haven't tested it against measurement.", "The ground state's values with spin–orbit coupling are our DFT code's without it, plus the changes that VASP finds in r²SCAN, since our DFT code can't add it with our PAW files that hold 4f electrons in the core."], "caution": "Some of these results are doubtful; see the notes after them.", "structure": {"cell": {"a": 9.787, "c": 9.18}, "sites": [["Tm", "18f", 0.0356, 0.2499, 0.6403], ["U", "3a", 0, 0, 0], ["O", "18f", 0.029, 0.2187, 0.3964], ["O", "18f", 0.0331, 0.1976, 0.8851]], "relaxed_in": "r²SCAN", "starting_structure": "a calculated one from the Open Quantum Materials Database"}, "values": {"host_band_gap_eV": 3.72, "stable_charges": [4, 3, 1], "further_charges_may_be_stable": true, "transition_levels": [{"charges": "+4/+3", "above_valence_band_eV": 1.87, "below_conduction_band_eV": 1.85}, {"charges": "+3/+1", "above_valence_band_eV": 2.52, "below_conduction_band_eV": 1.2}], "formation_energy_with_fermi_level_at_valence_band_top_eV": {"+4": -4.29, "+3": -2.42, "+2": 0.35, "+1": 2.62}, "formation_energy_with_fermi_level_in_mid_gap_eV": null, "growth_for_these_energies": {"favours_the_defect": "most", "chemical_potentials_from_elements_at_0_K_eV": {"C": 0.0, "O": -3.18}, "in_equilibrium_with": ["elemental C", "solid Tm₂O₃ from the Materials Project", "solid TmUO₄ (structure by analogy)"]}, "unpaired_electrons": {"+4": 0, "+3": 1, "+1": 1}, "capture_of_a_carrier": {"charge_before": 3, "captures": "hole", "zero_phonon_line_eV": 1.87, "relaxation_energy_eV": 0.87, "mean_phonon_energy_meV": 90, "huang_rhys_factor": 9.7, "classical_barrier_to_nonradiative_capture_eV": 0.29, "emission_peak_if_radiative_eV": 1.01, "emission_width_at_300_K_eV": 0.68}}, "ground_state": {"method": "r²SCAN", "program": "our DFT code", "energy_above_hull_meV_per_atom": 0, "magnetic_order_without_4f_moments": "none"}, "notes_on_the_results": {"notes": ["Those differ slightly, which adds to the error of any difference between the runs, and can by itself fail a check.", "Charges from +4 to −2 were calculated, in a supercell of 76 atoms whose images lie 9.8 Å apart. There, at one mean-value k-point, away from Γ, VASP relaxed 22 defect structures with PBEsol, and then, with r²SCAN, the best at each charge that the defect held. A relaxation stops, often at its first step in the second functional, once it is predicted to gain under 4 meV more in the first or 8 meV in the second, and that gain is counted. One that runs out of steps may have up to 50 meV left. The size correction (after Kumagai and Oba) uses a static permittivity of 13.9 to 15.1 by axis. Of two sites it is on the one that is lowest at a charge of −2, by 1.94 eV in PBEsol. Its other charges were started only there, and on another site its levels may differ.", "Aligned by the mean electrostatic potential, HSE06's valence-band top lies 0.73 eV below r²SCAN's, and its conduction-band bottom 0.88 eV above r²SCAN's, whose gap is 2.11 eV with the supercell's settings. These values leave out spin–orbit coupling, which narrows the ground state's gap by 0.18 eV. The 4f electrons of Tm are held in the core, so any band edge, level or trapping that they would bring is left out. Unless it is said below, a deep level stays put while those edges move, so its depth changes by that edge's shift.", "The formation energies and levels are from single points in our DFT code with r²SCAN, at the same k-point, on the structures that VASP relaxed: the perfect cell's and the defect's at charges of +4, +3, +2, +1, 0, −1 and −2. The elements' energies are our DFT code's too, as the chemical potentials are. The structures, the spins, the orbitals that decide which states count and the relaxation that follows a capture are VASP's. So are r²SCAN's own gap and band edges above, and the energy by which the perfect crystal traps a carrier, which therefore compares only roughly with the energies here. Our DFT code holds the 4f electrons of Tm in the core too, with an f projector that was set by agreement with VASP.", "The level (+3/+1) takes more than one electron at once (negative U), and there the charge +2 lies 0.25 eV higher.", "At a charge of −2, it has 1 U at 1.98 Å and 2 Tm at 2.36 to 2.39 Å, where O had 1 U at 2.08 Å and 2 Tm at 2.30 Å. At a charge of −1, with one unpaired electron and 82% of the atoms' spin on one U and one C, it has 1 U at 2.01 Å and 2 Tm at 2.41 to 2.45 Å, where O had 1 U at 2.08 Å and 2 Tm at 2.30 Å. At a charge of +1, with one unpaired electron and 61% of the atoms' spin on one C and one U, it has 1 O at 1.37 Å and 1 Tm at 2.41 Å, where O had 1 U at 2.08 Å and 2 Tm at 2.30 Å (of which 1 Tm is now 2.73 Å away and 1 U is now 2.36 Å away), and lies 0.7 Å off the site, and one O atom has moved 0.8 Å towards the defect's site. At a charge of +3, with one unpaired electron and 62% of the atoms' spin on one U and one C, it has 2 O at 1.36 to 1.41 Å and 1 Tm at 2.42 Å, where O had 1 U at 2.08 Å and 2 Tm at 2.30 Å (of which 1 Tm is now 3.59 Å away and 1 U is now 2.63 Å away), and lies 1.3 Å off the site, and one O atom has moved 0.8 Å towards the defect's site. At a charge of +4, it has 2 O at 1.31 Å, where O had 1 U at 2.08 Å and 2 Tm at 2.30 Å (of which 2 Tm are now 2.51 to 3.70 Å away and 1 U is now 2.71 Å away), and lies 1.4 Å off the site, and 2 O atoms have moved 0.7 to 0.9 Å towards the defect's site.", "At a charge of +3 the defect can capture a hole from the valence-band top, which frees 1.87 eV. The atoms then move, by 2.7 amu^½ Å in mass-weighted distance, and give 0.87 eV to phonons, so the emission peaks at 1.01 eV. Of that relaxation, 0.33 eV is the correction for the cell's size, mostly for the ions' polarisation beyond it. The motion and its forces are only those within the cell. By the forces that set off that motion, the phonons' mean energy is 90 meV, and so the Huang–Rhys factor is 9.7. That makes the band 0.66 eV wide at half its height in the cold, and 0.68 eV at 300 K. The two states' parabolas cross 0.29 eV up, which is the classical barrier to capture without light. Any error in HSE06's gap passes into these energies. Stiff modes rule the phonons' mean energy, so the Huang–Rhys factor is a lower bound. The hole is taken from its band's edge, though by this method it first traps itself in this crystal, by 0.65 eV, which would lower the zero-phonon line by as much. In our tests in GaN, this method's emission peaks were 0.15 to 0.9 eV too low.", "Much of the conduction-band bottom lies on U, whose 5f levels r²SCAN misplaces, so the defect's levels are less sure than usual.", "At a charge of −1, but for the move of the conduction-band bottom to HSE06's, electrons are bound hardly more deeply than in the perfect crystal, if at all, and may lie on the host. So that charge isn't counted. At a charge of −2, but for the move of the conduction-band bottom to HSE06's, electrons are bound hardly more deeply than in the perfect crystal, if at all, and may lie on the host. So that charge isn't counted. Whether a charge more negative than +1 is stable isn't known, since that turns on an energy that this method can't give.", "These numbers aren't settled, and are only for information. With the Fermi level at the valence-band top, the formation energy came out at 5.39 eV at a charge of 0, 8.11 eV at −1 and 11.38 eV at −2. Counted from the valence-band top, the runs put the level (+1/−1) at 2.75 eV and the level (−1/−2) at 3.27 eV. In mid-gap the formation energy came out at 3.15 eV.", "O₂ is taken as no richer than at 1000 K and 1 bar, and all else is at 0 K. With the Fermi level less than 1.07 eV above the valence-band top its energy is below zero, so it would form until it had pushed the Fermi level back.", "The size correction reaches 1.8 eV, so the energy at a charge of +4 is less sure. No charge more positive than +4 was calculated, though it may reach one, so a level may be missing, and the formation energy too high. Only the nearest neighbours are listed, so longer bonds may be left out. HSE06 often makes so wide a gap too narrow, by a few tenths of an eV or, in the widest, by over 2 eV, so levels may lie further from one edge or both than is given, and one just inside the true gap may be missed. The edges' error also passes into the formation energies of charged states, and of those with a shallow or localised carrier."]}, "run_times": {"this_property": ["Our DFT code, r²SCAN single point (19 atoms, 54 k-points): 11 s on 4 vCPUs (AMD EPYC).", "Our DFT code, HSE06 single point with band energies (19 atoms, 54 k-points, bands at 1 k-point): 93 s on 16 vCPUs (AMD EPYC).", "Our DFT code, r²SCAN single point with band energies (19 atoms, 100 k-points, bands at 4 k-points): 16 s on 4 vCPUs (AMD EPYC).", "Our DFT code, r²SCAN DFPT Γ-point phonons, permittivity and Born charges with their ground state (19 atoms, 81 k-points, 200-point k-mesh for the field's response in a reduced basis): 10 min on 16 vCPUs (AMD EPYC).", "pydefect, finite-size charge corrections, 29 runs: 2 to 3 s each on 4 vCPUs, summing to 63 s.", "Our DFT code, r²SCAN single point, 8 runs (76 atoms, 1 k-point): from 16 s to 99 s (spin-polarised, charged cell) on 16 vCPUs (Intel Xeon), summing to 5.1 min.", "Its runs, timed or not, include those on the perfect crystal, and any on an element, but not those behind its hull of competing phases."]}}